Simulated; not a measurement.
{"formula": "Mg4Al3", "space_group": "P6/mmm", "property": "orbital make-up of the electronic states", "method": {"name": "r²SCAN, with Löwdin's projections of the states", "program": "our DFT code", "known_error": "In our tests on 61 crystals, our DFT code and VASP agreed within 0.05 eV on a centre and 1 point on a share nine times in ten, but another choice of orbitals often changes a share by 10 to 60% of itself, and typically moves a centre by 0.1 eV, or by 0.3 for an early metal's d and 0.7 for a metal's p."}, "notes": ["Our DFT code projects the states on free atoms' orbitals, made orthogonal by Löwdin's method, and our own script averages over energy, so counts and shares are approximate.", "A shell's centre is the mean energy of the middle 80% of its filled states, over all its element's atoms, and its marks are the means around their 10% and 90% points. Its count includes its share of the bonds, so a formally empty shell has one too.", "Energies are from the Fermi level, and states are counted down to −17 eV. A shell may have gaps between its marks, so its centre is a mean and needn't be a level. Weight in a distant band can pull a mark far out, and the centre too.", "Densities of states are of both spins, and are converged to about 5%, except beside narrow peaks and in dips. Those at the Fermi level are averaged over about 0.1 eV, so beside a steep edge they take in its tail."], "caution": "Some of these results are doubtful; see the notes after them.", "structure": {"cell": {"a": 5.367, "c": 5.58}, "sites": [["Mg", "2c", "1/3", "2/3", 0], ["Mg", "2e", 0, 0, 0.2481], ["Al", "3g", 0.5, 0, 0.5]], "relaxed_in": "r²SCAN", "starting_structure": "a calculated one from the Alexandria database"}, "values": {"filled_shells": {"Al 3p": {"electrons_per_atom": 2.8, "centre_eV": -3.54, "lower_mark_eV": -7.0, "upper_mark_eV": -0.8}}, "states_at_the_fermi_level_per_eV_per_atom": 0.43, "mean_states_per_eV_per_atom_in_ranges_from_the_fermi_level": {"−1.5 to 0 eV": 0.37, "−0.3 to 0 eV": 0.44, "0 to 0.3 eV": 0.41, "0 to 1.5 eV": 0.4}, "shares_at_the_fermi_level_percent": {"Al 3p": 41, "the rest": 59}, "states_at_the_fermi_level_per_eV_per_atom_of_its_element": {"Al 3p": 0.41}}, "ground_state": {"method": "r²SCAN", "program": "our DFT code", "energy_above_hull_meV_per_atom": 39, "magnetic_order": "none"}, "notes_on_the_results": {"notes": ["Within 1.5 eV of the Fermi level the density of states, per eV and atom and averaged over about 0.1 eV, is highest (0.46) at +1.00 eV. Within 1.5 eV of the Fermi level it is lowest (0.27) at −0.85 eV.", "The rest of the states lies in shells that aren't named, such as most elements' outer s, or in no orbital, as between the atoms. At the Fermi level it is so large that the named shells are a poor description. Most metals' empty p shells aren't projected on, so their neighbours' counts and shares take in part of that weight."]}, "run_times": {"this_property": ["Our DFT code, r²SCAN single point with density of states (7 atoms, 448 k-points, 2,352-point k-mesh for the density of states): 15 s on 4 vCPUs (AMD EPYC)."]}}